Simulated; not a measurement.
{"formula": "Sc3Ag4Al2", "space_group": "C2/m", "property": "electric field gradients and quadrupole couplings", "method": {"name": "r²SCAN", "program": "dft", "known_error": "In our tests on 74 crystals, 83 quadrupole couplings of various elements lay typically 10% from the measured ones, and within 25% four times in five, though small ones can be far off."}, "notes": ["The gradients are for atoms at rest. Vzz is the tensor's principal value of largest size. A coupling is the size of eQVzz/h, for the isotope's tabulated quadrupole moment Q (Stone, IAEA, INDC(NDS)-0833, 2021). A site's number counts its element's sites in the structure's order."], "values": {"sites": {"Sc1": {"Vzz_1e21_V_per_m2": -1.49, "asymmetry": 0.43, "isotope": "45Sc", "quadrupole_coupling_size_MHz": 7.91, "highest_NQR_line_MHz": 1.66}, "Sc2": {"Vzz_1e21_V_per_m2": -1.21, "asymmetry": 0.0, "isotope": "45Sc", "quadrupole_coupling_size_MHz": 6.41, "highest_NQR_line_MHz": 1.37}, "Ag1": {"Vzz_1e21_V_per_m2": 10.5, "asymmetry": 0.04}, "Ag2": {"Vzz_1e21_V_per_m2": 12.2, "asymmetry": 0.06}, "Al": {"Vzz_1e21_V_per_m2": 3.77, "asymmetry": 0.15, "Vzz_axis": "at 84° to its shortest bond (to Ag)", "isotope": "27Al", "quadrupole_coupling_size_MHz": 13.4, "highest_NQR_line_MHz": 3.99}}}, "structure": {"cell": {"a": 10.165, "b": 4.541, "c": 8.506, "beta": 120.2}, "sites": [["Sc", "2a", 0, 0, 0], ["Sc", "4i", 0.3386, 0, 0.3255], ["Ag", "4i", 0.0698, 0, 0.3966], ["Ag", "4i", 0.2863, 0, 0.9413], ["Al", "4i", 0.3787, 0, 0.7091]], "relaxed_in": "r²SCAN", "starting_structure": "a calculated one from the Alexandria database"}, "ground_state": {"method": "r²SCAN", "program": "dft", "energy_above_hull_meV_per_atom": 70, "magnetic_order": "none"}, "notes_on_the_results": {"notes": ["By Löwdin's projections, Al's p orbital along the axis of Vzz holds 0.84 electrons, and the two across it 1.05 each on average. These counts move charge from anions to cations, so they compare only between sites with like neighbours, and to about 0.03 electron. In our tests such counts followed large changes of a gradient, but not always those of about 10%.", "At Sc1, Sc2, Ag1 and Ag2, a coarser mesh of k-points may change the gradient by up to a quarter, or by 0.04 × 10²¹ V/m² where it is small."]}, "run_times": {"this_property": ["r²SCAN single point with electric field gradients, 2 runs (9 atoms): 20 s (1,176 k-points) and 43 s (2,592 k-points) on 16 vCPUs.", "r²SCAN single point (9 atoms, 576 k-points): 12 s on 16 vCPUs (AMD EPYC).", "Together these used 20 vCPU-minutes."]}}